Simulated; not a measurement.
{"formula": "CrCoRu", "space_group": "P2_1/m", "property": "orbital make-up of the electronic states", "method": {"name": "r²SCAN, with Löwdin's projections of the states", "program": "our DFT code", "known_error": "In our tests on 61 crystals, our DFT code and VASP agreed within 0.05 eV on a centre and 1 point on a share nine times in ten, but another choice of orbitals often changes a share by 10 to 60% of itself, and typically moves a centre by 0.1 eV, or by 0.3 for an early metal's d and 0.7 for a metal's p."}, "notes": ["Our DFT code projects the states on free atoms' orbitals, made orthogonal by Löwdin's method, and our own script averages over energy, so counts and shares are approximate.", "A shell's centre is the mean energy of the middle 80% of its filled states, over all its element's atoms, and its marks are the means around their 10% and 90% points. Its count includes its share of the bonds, so a formally empty shell has one too.", "Energies are from the Fermi level, and states are counted down to −12 eV, or −17 for Cr 3d. A shell may have gaps between its marks, so its centre is a mean and needn't be a level. Weight in a distant band can pull a mark far out, and the centre too.", "Densities of states are of both spins, and are converged to about 5%, except beside narrow peaks and in dips. Those at the Fermi level are averaged over about 0.1 eV, so beside a steep edge they take in its tail.", "The rest of the states lies in shells that aren't named, such as most elements' outer s, or in no orbital, as between the atoms. Most metals' empty p shells aren't projected on, so their neighbours' counts and shares take in part of that weight.", "The remaining notes are on the crystal's structure and ground state.", "r²SCAN puts the magnetic metals Cr, Fe and Co too low in energy beside many of their compounds, so one that has been made can seem unstable, most of all where that element is among its competing phases.", "r²SCAN can give a metal moments that are too large, or that the real one lacks, and can choose the wrong order."], "caution": "The crystal's structure or ground state is in some doubt; see the notes after the results.", "values": {"filled_shells": {"Cr 3d": {"electrons_per_atom": 5.0, "centre_eV": -2.38, "lower_mark_eV": -4.7, "upper_mark_eV": -0.5}, "Co 3d": {"electrons_per_atom": 7.7, "centre_eV": -2.53, "lower_mark_eV": -4.5, "upper_mark_eV": -0.7}, "Ru 4d": {"electrons_per_atom": 7.3, "centre_eV": -3.02, "lower_mark_eV": -5.1, "upper_mark_eV": -0.9}}, "states_at_the_fermi_level_per_eV_per_atom": 0.8, "mean_states_per_eV_per_atom_in_ranges_from_the_fermi_level": {"−1.5 to 0 eV": 1.3, "−0.3 to 0 eV": 0.94, "0 to 0.3 eV": 0.8, "0 to 1.5 eV": 1.1}, "shares_at_the_fermi_level_percent": {"Cr 3d": 36, "Co 3d": 32, "Ru 4d": 21, "the rest": 11}, "states_at_the_fermi_level_per_eV_per_atom_of_its_element": {"Cr 3d": 0.87, "Co 3d": 0.76, "Ru 4d": 0.5}}, "structure": {"cell": {"a": 4.54, "b": 4.188, "c": 4.513, "beta": 119.61}, "sites": [["Cr", "2e", 0.176, 0.25, 0.1748], ["Co", "2e", 0.4978, 0.25, 0.8428], ["Ru", "2e", 0.8182, 0.25, 0.4953]], "relaxed_in": "r²SCAN", "starting_structure": "a calculated one from the Alexandria database"}, "ground_state": {"method": "r²SCAN", "program": "our DFT code", "energy_above_hull_meV_per_atom": 181, "magnetic_order": "ferrimagnetic"}, "notes_on_the_results": {"notes": ["Within 1.5 eV of the Fermi level the density of states, per eV and atom and averaged over about 0.1 eV, is highest (1.63) at −1.05 eV. Within 1.5 eV of the Fermi level it is lowest (0.78) at +0.10 eV.", "The remaining notes are on the crystal's structure and ground state.", "The ground state leaves out spin–orbit coupling, which is strong on Ru, and can change or remove the moments, and with them the order and any gap."]}, "run_times": {"this_property": ["Our DFT code, r²SCAN single point with density of states (6 atoms, 9×9×9 k-mesh, 4,624-point k-mesh for the density of states, spin-polarised): 90 s on 16 vCPUs (Intel Xeon)."]}}